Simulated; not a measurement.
{"property": "XPS core-level shifts at a defect", "host": "monoclinic HfO₂", "formula": "HfO2", "space_group": "P2_1/c", "defect": "Lu on a site of Hf next to Sn on a site of Hf", "symbol": "Lu_Hf–Sn_Hf(-1)", "charge": -1, "series": ["Core-level shifts of Lu in monoclinic HfO₂", "Core-level shifts of Sn in monoclinic HfO₂", "Core-level shifts of the host's atoms around a guest on a site of Hf next to Sn on a site of Hf in monoclinic HfO₂"], "method": "Every value is calculated by DFT, and not measured, in the plane-wave PAW program VASP 6.6.1. The cell has 144 sites, on a lattice from r²SCAN in our DFT code, with one mean-value k-point, a cutoff of 410 eV, a finer grid for the density than usual and the PAW files Hf_sv_GW, Lu, O and Sn_d. The start is the lowest state of this charge in an earlier search of many sites, shapes and spins, in r²SCAN and HSE06. Its relaxation is in the meta-GGA r²SCAN, as a closed shell. That state's bonds, charges and core levels are used to choose at most three atoms, within 5.5 Å of the defect. On that structure, r²SCAN, the screened hybrid HSE06 and the GGA PBEsol give each one's binding energy as the difference of two total energies (ΔSCF), without and with a whole core hole. Its electron leaves the cell, the valence electrons relax, and the atoms and the other core electrons are held. The hole has no spin, and there is no spin–orbit coupling. Such an energy holds a constant of the PAW file, so only its shift is given, from a reference in the same supercell. Our own code aligns each cell with the perfect one by its far atoms' core levels, and takes out the potential of a charged defect's images, as Kumagai and Oba's point charges (Phys. Rev. B 89, 195205) in the crystal's calculated static permittivity. Bader charges are from critic2, with the smooth valence density summed in the whole density's basins, so they can differ from all-electron ones. The warm-ups start from neutral atoms' density, which in a charged cell draws a harmless warning from VASP's mixer (BRMIX).", "definitions": "A positive shift is to a higher binding energy. It's that between two peaks of one sample, with one Fermi level, in the limit of few defects. A defect that moves the Fermi level also moves all the peaks together, which isn't counted. A charged defect's own potential is counted, with no screening by free carriers or by a nearby defect of the other sign. The initial-state part is from the Kohn–Sham core level in the ground state, and the screening part is the rest, which is negative where the electrons screen the hole better than at the reference. The final state is the one that an SCF with a closed shell reached, and there are no satellites, widths or intensities. Few atoms lie beside a dilute defect, so a shift doesn't show that its peak could be seen. A small v is a vacancy.", "lab_check": "This method missed its lab check, whose mark was a mean miss of 25%. On 36 shifts of a host's atom with one or two known bonds changed, r²SCAN's mean miss was 0.63 eV, or 56% of the measured shifts' mean size (59% in HSE06 and 52% in PBEsol). Of the 34 that were measured at 0.3 eV or more, it gave 33 the right sign and 1 almost no shift, but it gave the smaller shift of Si–H in silicon the wrong sign. All are lines of O, C, Si, Ge or As, so no metal's line was checked, and none was measured at a lone defect in a bulk crystal. They are of the same bond at a surface, at an interface or in a film, where its strain, screening and charge differ. Our shift was too large in 13 of the 14 where our defect was charged (mostly O–H), and too small in 15 of the 22 where it was neutral. On 6 shifts between two forms of a guest, mostly in heavily doped or implanted samples, r²SCAN's mean miss was 2.55 eV (89%), with every sign right. Most of that miss is from two shifts in SiO₂ between forms of opposite charge, which it made about 2.5 times too large.", "known_error": "In our tests in r²SCAN, a cell about twice as large moved 35 shifts at 16 charged defects by a mean 0.02 eV (1.5% of their mean size) and at most 0.08, and 12 shifts at 6 neutral ones by a mean 0.04 eV (6%) and at most 0.15, at a deep defect in silicon. A cutoff of 600 eV with harder PAW files for the light elements moved 20 shifts by a mean 0.01 eV (0.7%). Like atoms' core levels in the perfect cells differ by up to 0.04 eV, and mostly by under 0.01, so a shift of under 0.1 eV means little. Searching 61 defects again, with three times the random moves, found a lower state at 7 of their 183 stable charges (4%).", "lines": [{"line": "Lu 4d", "atom": "Lu1", "which": "the defect's own Lu", "neighbours_in_r²SCAN": "7 O at 2.15 to 2.35 Å", "Bader_charge_in_r²SCAN_e": 2.21, "against": "the line of Lu_Hf(-1) in the same crystal", "shift_eV": {"r²SCAN": 0.08, "HSE06": 0.08, "PBEsol": 0.07}, "agreement_between_methods": "The three methods agree that it's within 0.1 eV of zero. They span 0.01 eV.", "parts_in_r²SCAN_eV": {"initial_state": 0.07, "screening": 0.01}, "alignment_and_images_included_in_r²SCAN_eV": 0.03, "reference_sites_in_r²SCAN": [{"neighbours": "7 O at 2.14 to 2.33 Å", "Bader_charge_e": 2.2}]}, {"line": "Sn 3d", "atom": "Sn2", "which": "the defect's own Sn", "neighbours_in_r²SCAN": "7 O at 2.00 to 2.52 Å", "Bader_charge_in_r²SCAN_e": 2.56, "against": "the line of Sn_Hf(0) in the same crystal", "shift_eV": {"r²SCAN": -0.26, "HSE06": -0.27, "PBEsol": -0.25}, "agreement_between_methods": "The three methods agree on the sign. They span 0.02 eV, or 8% of their mean size.", "parts_in_r²SCAN_eV": {"initial_state": -0.27, "screening": 0.01}, "alignment_and_images_included_in_r²SCAN_eV": -0.25, "reference_sites_in_r²SCAN": [{"neighbours": "7 O at 2.04 to 2.39 Å", "Bader_charge_e": 2.57}]}, {"line": "O 1s", "atom": "O3", "which": "the O whose bonds the defect changes most, or one of several such, which is on or near a site of its own, 2.0 Å from the nearest part of the defect", "neighbours_in_r²SCAN": "1 Sn at 2.00 Å, 1 Hf at 2.08 Å and 1 Lu at 2.16 Å", "Bader_charge_in_r²SCAN_e": -1.31, "against": "the line of O on the same kind of site in the perfect crystal", "shift_eV": {"r²SCAN": -0.39, "HSE06": -0.41, "PBEsol": -0.39}, "shift_from_the_mean_line_of_all_its_sites_eV": {"r²SCAN": -0.64, "HSE06": -0.67, "PBEsol": -0.63}, "agreement_between_methods": "The three methods agree on the sign. They span 0.02 eV, or 5% of their mean size.", "parts_in_r²SCAN_eV": {"initial_state": -0.37, "screening": -0.02}, "alignment_and_images_included_in_r²SCAN_eV": -0.23, "reference_sites_in_r²SCAN": [{"share": 0.5, "neighbours": "4 Hf at 2.14 to 2.25 Å", "Bader_charge_e": -1.36, "shift_from_the_mean_eV": 0.24}, {"is_this_atom's": true, "share": 0.5, "neighbours": "3 Hf at 2.04 to 2.14 Å", "Bader_charge_e": -1.3, "shift_from_the_mean_eV": -0.24}]}], "structure_in_r²SCAN": {"shape": "One Lu lies on a 7-fold site of Hf, with 7 O at 2.15 to 2.35 Å. One Sn lies on a 7-fold site of Hf, with 7 O at 2.00 to 2.52 Å. Those two atoms are 3.89 Å apart.", "largest_force_eV_per_Å": 0.03, "triplet_above_the_closed_shell_at_this_structure_and_k_point_eV": 4.52, "nearest_and_most_shifted_atoms": {"columns": "atom, x, y and z (Å from the defect's middle), Bader charge (e), and initial-state shift (eV; Hf 4f, Lu 4d, O 1s and Sn 3d) from its own site in the perfect crystal, or for one of the defect's own atoms from its reference", "rows": ["Lu1 -1.423 1.306 0.247 +2.21 +0.07", "Sn2 1.423 -1.306 -0.247 +2.56 -0.27", "O3 0.415 0.210 0.580 -1.31 -0.37", "O4 -0.310 -2.347 -0.491 -1.30 -0.04", "O5 2.107 -2.644 1.215 -1.34 +0.10", "O6 0.681 -0.589 -2.106 -1.31 -0.13", "O7 3.001 -0.154 -1.126 -1.35 -0.07", "O8 -0.243 2.936 -0.495 -1.31 -0.57", "O9 2.519 -2.798 -1.381 -1.35 +0.05", "O10 -2.147 -0.188 -1.225 -1.37 -0.39", "O11 -0.655 2.019 2.220 -1.31 -0.47", "O12 -3.071 2.502 1.288 -1.37 -0.42", "O13 -2.585 -0.258 1.482 -1.36 -0.31", "O14 -2.622 2.433 -1.426 -1.37 -0.40", "O15 2.720 -0.119 1.561 -1.34 -0.63", "Hf16 -1.059 -1.670 -2.379 +2.65 -0.23", "Hf17 1.037 0.902 2.443 +2.65 -0.39"]}, "references": {"Lu_Hf(-1)": "One Lu lies on a 7-fold site of Hf, with 7 O at 2.14 to 2.33 Å.", "Sn_Hf(0)": "One Sn lies on a 7-fold site of Hf, with 7 O at 2.04 to 2.39 Å."}, "primitive_cell_Å": ["5.1136 0.0000 -0.0068", "0.0000 5.1816 0.0000", "-0.8647 0.0000 5.2237"], "supercell_matrix": [[-1, 2, -1], [1, 2, 1], [2, -1, -1]], "nearest_image_Å": 12.4}, "run_times": ["r²SCAN relaxation in VASP, with core levels and a triplet's single point, 3 runs (144 atoms): 856 to 1,594 s each on 16 vCPUs (AMD EPYC).", "r²SCAN relaxation of the perfect cell in VASP, with core levels (144 atoms): 401 s on 16 vCPUs (AMD EPYC).", "r²SCAN single point in VASP, and its Bader charges in critic2, 4 runs (144 atoms): 299 to 600 s each on 16 vCPUs (AMD EPYC, Intel Xeon).", "r²SCAN single points without a core hole and with each, in VASP, from a semilocal warm-up, 4 runs (144 atoms): 464 to 1,332 s each on 16 vCPUs (AMD EPYC).", "HSE06 single point without a core hole, in VASP, from a semilocal warm-up, 4 runs (144 atoms): 1,533 to 2,589 s each on 16 vCPUs (AMD EPYC).", "HSE06 single point with a core hole, in VASP, from a semilocal warm-up, 7 runs (144 atoms): 1,078 to 2,996 s each on 16 vCPUs (AMD EPYC, Intel Xeon).", "PBEsol single points without a core hole and with each, in VASP, from a semilocal warm-up, 4 runs (144 atoms): 283 to 1,732 s each on 16 vCPUs (AMD EPYC, Intel Xeon).", "PBEsol single point without a core hole, in VASP, from a semilocal warm-up (144 atoms): 178 s on 16 vCPUs (AMD EPYC)."]}